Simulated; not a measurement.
{"title": "Selective deposition: binding and first reactions of WCl₅ [tungsten pentachloride] on bare TiN(100)", "notation": "A star marks what is bound to the surface.", "series": [{"series": "Selective deposition: WCl₅ [tungsten pentachloride] on each surface", "what_changes": "the surface"}, {"series": "Selective deposition: each precursor on bare TiN(100)", "what_changes": "the precursor"}], "method": {"slab": "The slab was cut from the bulk crystal, with 4 atomic layers. The lowest 2 are held at the bulk's places. For this record DFT relaxed all but the 52 held atoms of the slab's 104 (Ti₅₂N₅₂), in a periodic cell of 10.77 by 10.77 Å at 90° (1.16 nm²) that is 25 Å high.", "dft": "Plane-wave PAW DFT, with a cutoff of 510 eV (around which the plane waves fade out), a 3×3 mesh of k-points centred on Γ, Gaussian smearing of 0.2 eV and a dipole correction. Each gas is one molecule in a box, at the same cutoff. Structures were converged on r²SCAN+rVV10's own forces, to 0.03 eV/Å unless a doubt says otherwise, by our optimiser, in which a learned potential only chooses the next point. Each energy is then a single point with a search for lower electronic states, magnetic ones included. The values in optB88-vdW, rev-vdW-DF2 and RPBE are such single points on r²SCAN+rVV10's structures, and not those methods' own minima or saddles. RPBE has no dispersion term, so can put a state that dispersion binds, as it does a large adsorbed molecule, far too high.", "search_for_poses": "Poses of the whole molecule were proposed by the learned potential PET-MAD-S 1.6.0 and another learned potential, from 208 starts and by brief heating. DFT relaxed 2 of the lowest. The bound state is the lowest that stayed whole, of those and of the reactions' own starts, and a lower one may exist.", "search_for_reactions": "The sorts of reaction were chosen by rule, from the molecule's groups and the face's sites. Each was searched with the potential PET-MAD (PET-MAD-S 1.6, learned from r²SCAN without spin), with D3(BJ) added, from many docked starts at a few sites of each kind and from the lowest poses, by climbing from half-made bonds and by driving them. DFT followed the likeliest paths of the likeliest sorts, going by their tops and by how firmly their products are held. A product is its own path's, and a lower one may lie at another site. A saddle has a negative curvature in DFT, and was followed down on both sides. No barrier was searched for between the gas, the bound state and a path's own start. A lower path, or another reaction altogether, may exist.", "states": "All of these are r²SCAN+rVV10's, unless a key names another method. An atom's number is its place in the cell, and a bonded neighbour is any atom within about 1.3 times the sum of the covalent radii, which at a saddle can be a mere contact. Energies count from the surface before the step, with any arriving gas far away. An imaginary wavenumber is from DFT's curvature along a direction that the optimiser's model gave, so its size is a lower limit. Atoms' moments are Hirshfeld's. Where a molecule has no bound empty level, its LUMO is a state of its box. A d band's centre is taken from 10 eV below the Fermi level to 5 eV above. The dipole is the whole cell's, and is positive where its positive end is on top. Lists of vibrations hold the other atoms still, and so can give a smaller imaginary one. Positions are those of the molecule and the atoms that hold it, with the vacuum along +z."}, "known_errors": ["This method's transition states missed our check against measurements: r²SCAN+rVV10 put 18 of 19, mostly of small molecules on silicon and metals, lower against the gas than experiments do, and was off by 0.38 eV on average (76% of their mean size, or 3.7 decades in a rate at 250 °C), and rev-vdW-DF2 by 0.30 eV (59%). A second check judged r²SCAN+rVV10's mean errors by pass marks that we fixed beforehand. Its measurements are mostly of small molecules, and its desorptions mostly of weakly bound ones, near 200 K. The 55 free-energy barriers to desorption from metals were 22% off, mostly too high, which passes, but is no better than guessing one value for all (rev-vdW-DF2 was 30% off, mostly too low, and misses). Without Au and Ag r²SCAN+rVV10's error is 32%, which would miss. The 31 on bare oxides and graphite were 18% off, which passes (rev-vdW-DF2 was 29% off, and misses). The 20 prefactors of desorption were 1.5 decades off, mostly too high, which only just passes, but is no better than guessing one value for all. The 16 free-energy barriers to a first reaction on metals were 26% off, mostly too low, which misses (rev-vdW-DF2 was 26% off, mostly too low, and misses). The 14 free-energy barriers to a layer's decomposition on metals were 51% off, mostly too high, which misses, and is no better than guessing one value for all (rev-vdW-DF2 was 50% off, and misses). The worst was four times too high, in a perfect layer that left its fragments no free site, and 3 more layers gave no value. The 10 chances that a precursor reacts at a collision were 4.2 decades off, too high in 8, which misses, and is no better than guessing one value for all (rev-vdW-DF2 was 4.0 decades off, too high in 8, and misses). About half of those references are our estimates from the dose that saturates a face, whereas the calculation is for its best site. The 12 chances that H₂ or CH₄ reacts at a collision with a metal were 1.6 decades off, too high in 12, which passes (rev-vdW-DF2 was 1.0 decades off, too high in 10, and passes). The 43 full layers' densities were 27% off, which misses. On metals the outcome was right for 42 of 43 molecules that react on heating, and 18 of 27 that leave whole, which misses. Another 5 of its slowest cases hadn't ended. No rate was checked for a precursor of Mo, Ru or Hf, on a native oxide, or for any precursor on a layer.", "In r²SCAN+rVV10, 39 bound states moved by 0.02 eV on average (1% of the binding), and by 0.2 eV at most. The tops of 34 fastest reactions moved by 0.11 eV (11% of the barrier): four were lower by 0.1 to 0.5 eV, and three were higher, the worst by 0.8 and 1.2 eV. Once a slower reaction's top fell by 0.5 eV, which made it the fastest. Both searches share their potentials and their rules for sites, so they can miss the same path.", "Outside the rates, energies are electronic ones, extrapolated to no smearing, with no zero-point, thermal or entropy terms and no spin–orbit coupling. They hold for this slab and coverage, and the slab's size wasn't varied for this case.", "The face is one ideal slab, without steps, defects or impurities other than any that its description names, and it carries one such molecule in each cell.", "These are calculated steps on ideal slabs, and no forecast of whether or where a film grows, even where the methods agree. A rule that we built on such steps called 22 of 50 published cases of selective deposition rightly (44%), where always saying “no selectivity” gets 25."], "binding": {"value": {"quantity": "adsorption energy, which is negative where it binds. With its sign turned it's the barrier to desorption, if none lies in the way of adsorption", "eV": {"r²SCAN+rVV10": -5.82, "optB88-vdW": -5.33, "rev-vdW-DF2": -5.18, "RPBE": -3.22}, "agreement": "The slab's 3 methods with dispersion agree on the sign, and span 0.64 eV, or 11% of r²SCAN+rVV10's value. RPBE, without dispersion, has the same sign as r²SCAN+rVV10."}, "relaxed_poses_above_the_lowest_in_r²SCAN+rVV10_eV": "0.00, 0.00. These are the relaxations' own energies, before any search for a lower magnetic state.", "held_by": "1 bond between its W and the face's N and 4 bonds between its Cl and the face's Ti", "shortest_distances_Å": {"its W to the face's N": 2.14, "its Cl to the face's Ti": 2.42}, "its_most_stretched_bond": "W–Cl, by 9%", "states": {"the surface alone": {"bonded_neighbours_Å": {"Ti79": "N66 2.00, N104 2.12, N101 2.12, N92 2.12, N102 2.12", "N102": "Ti80 2.12, Ti89 2.12, Ti81 2.12, Ti79 2.12, Ti54 2.16"}, "bader_charges_e": {"Ti79": 1.84, "N102": -1.78}, "work_function_eV": 2.79, "d_band_centres_from_the_fermi_level_eV": {"Ti79": 0.6}, "dipole_e_Å": -0.14}, "the free molecule": {"bonded_neighbours_Å": {"W105": "Cl110 2.23, Cl109 2.23, Cl107 2.24, Cl108 2.31, Cl106 2.31", "Cl108": "W105 2.31"}, "bader_charges_e": {"W105": 2.25, "Cl108": -0.49}, "moments_muB": {"molecule": 1.0, "W105": 0.74}, "homo_lumo_gap_eV": {"r²SCAN+rVV10": 0.53}}, "the bound molecule": {"bonded_neighbours_Å": {"Ti79": "N104 2.10, N101 2.13, N92 2.13, N66 2.15, N102 2.16, Cl108 2.42", "N102": "Ti54 2.02, Ti89 2.16, Ti79 2.16, Ti81 2.16, Ti80 2.16, W105 2.14", "W105": "N102 2.14, Cl106 2.36, Cl110 2.43, Cl107 2.43, Cl109 2.43, Cl108 2.43", "Cl108": "Ti79 2.42, W105 2.43"}, "bader_charges_e": {"Ti79": 1.88, "N102": -1.85, "W105": 1.77, "Cl108": -0.62, "sum over the atoms from the gas": -1.29}, "moments_muB": {"cell": 0.82, "Ti79": -0.07, "N102": 0.01, "W105": 1.04, "Cl108": 0.05}, "work_function_eV": 4.93, "dipole_e_Å": -1.54}}, "vibrations": {"method": "r²SCAN+rVV10, harmonic, with imaginary wavenumbers written as negative", "moving_atoms": "Cl5NW", "zero_point_energy_less_the_reactants_eV": 0.06, "wavenumbers_per_cm": [580, 519, 519, 337, 295, 289, 288, 287, 253, 247, 247, 244, 144, 144, 138, 118, 118, 114, 80, 50, 50]}, "positions_Å": "Ti54 8.70 10.36 10.42; N66 9.11 8.29 10.27; Ti79 9.12 8.24 12.42; Ti80 10.82 10.78 12.42; Ti81 8.27 12.47 12.42; Ti89 6.58 9.93 12.42; N92 11.21 8.68 12.33; N101 7.03 7.85 12.33; N102 8.70 10.36 12.45; N104 9.53 6.18 12.32; W105 8.69 10.36 14.59; Cl106 8.69 10.36 16.95; Cl107 8.22 12.72 14.82; Cl108 9.17 7.99 14.82; Cl109 11.06 10.83 14.82; Cl110 6.33 9.88 14.82"}, "reactions": [{"sort": "scission of its W–Cl bond", "equation": "WCl₅ → WCl₄* + Cl*", "reacting_bonds": {"where_the_path's_search_began": "with only the ligand brought to a Ti atom bonded to five N", "bonds_to_break": ["W105–Cl107"], "pairs_that_the_search_drew_together": ["Cl107–Ti79"]}, "outcome": "One saddle was found on the path.", "values": [{"quantity": "barrier, from the bound molecule to the highest saddle", "eV": {"r²SCAN+rVV10": 0.93, "optB88-vdW": 0.87, "rev-vdW-DF2": 0.92, "RPBE": 0.94}, "agreement": "The slab's 3 methods with dispersion span 0.06 eV, or 6% of r²SCAN+rVV10's value."}, {"quantity": "energy of the highest saddle, from the reactants apart", "eV": {"r²SCAN+rVV10": -4.89, "optB88-vdW": -4.47, "rev-vdW-DF2": -4.26, "RPBE": -2.28}, "agreement": "The slab's 3 methods with dispersion agree on the sign, and span 0.63 eV, or 13% of r²SCAN+rVV10's value. RPBE, without dispersion, has the same sign as r²SCAN+rVV10."}, {"quantity": "reaction energy with all the products on the surface, from the reactants apart", "eV": {"r²SCAN+rVV10": -5.9, "optB88-vdW": -5.43, "rev-vdW-DF2": -5.25, "RPBE": -3.17}, "agreement": "The slab's 3 methods with dispersion agree on the sign, and span 0.65 eV, or 11% of r²SCAN+rVV10's value. RPBE, without dispersion, has the same sign as r²SCAN+rVV10."}], "notes": ["In rev-vdW-DF2 the atoms' moments differ much from r²SCAN+rVV10's in the saddle and the path's end."], "states": [{"state": "the path's start", "is": "a minimum", "energy_eV": -5.82, "lengths_Å": {"W105–Cl107": 2.43, "Cl107–Ti79": 2.42}, "bonded_neighbours_Å": {"Ti79": "N92 2.10, N104 2.13, N102 2.13, N66 2.15, N101 2.16, Cl107 2.42", "W105": "N101 2.14, Cl110 2.36, Cl106 2.43, Cl107 2.43, Cl109 2.43, Cl108 2.43", "Cl107": "Ti79 2.42, W105 2.43"}, "bader_charges_e": {"Ti79": 1.88, "W105": 1.77, "Cl107": -0.62, "sum over the atoms from the gas": -1.29}, "moments_muB": {"cell": 0.82, "Ti79": -0.07, "W105": 1.04, "Cl107": 0.05}, "work_function_eV": 4.93, "dipole_e_Å": -1.54, "other_bonds_since_the_reactants": "Ti88–Cl109, Ti89–Cl108, Ti91–Cl106 and N101–W105 formed"}, {"state": "the saddle", "is": "a saddle", "energy_eV": -4.89, "lengths_Å": {"W105–Cl107": 3.32, "Cl107–Ti79": 2.69}, "imaginary_wavenumber_per_cm": 62, "bonded_neighbours_Å": {"Ti79": "N102 2.12, N92 2.13, N101 2.17, N104 2.20, N66 2.24, Cl107 2.69", "W105": "N101 2.15, Cl110 2.30, Cl108 2.40, Cl109 2.44, Cl106 2.46", "Cl107": "Ti80 2.53, Ti79 2.69"}, "bader_charges_e": {"Ti79": 1.77, "W105": 1.49, "Cl107": -0.67, "sum over the atoms from the gas": -1.57}, "moments_muB": {"cell": 0.6, "Ti79": -0.11, "W105": 0.8, "Cl107": 0.0}, "work_function_eV": 4.79, "dipole_e_Å": -1.45, "other_bonds_since_the_reactants": "Ti80–Cl107, Ti88–Cl109, Ti89–Cl108, Ti91–Cl106 and N101–W105 formed"}, {"state": "the path's end", "is": "a minimum", "energy_eV": -5.9, "lengths_Å": {"W105–Cl107": 5.2, "Cl107–Ti79": 4.05}, "bonded_neighbours_Å": {"Ti79": "N92 2.05, N66 2.12, N102 2.13, N104 2.14, N101 2.19, Cl110 2.49", "W105": "N101 1.98, Cl106 2.39, Cl109 2.39, Cl110 2.39, Cl108 2.42", "Cl107": "Ti80 2.32"}, "bader_charges_e": {"Ti79": 1.87, "W105": 1.55, "Cl107": -0.67, "sum over the atoms from the gas": -1.61}, "moments_muB": {"cell": 0.68, "Ti79": -0.02, "W105": 0.78, "Cl107": 0.0}, "work_function_eV": 4.39, "dipole_e_Å": -1.19, "other_bonds_since_the_reactants": "Ti79–Cl110, Ti80–Cl107, Ti88–Cl109, Ti89–Cl108, Ti91–Cl106 and N101–W105 formed"}], "vibrations_at_its_top": {"method": "r²SCAN+rVV10, harmonic, with imaginary wavenumbers written as negative", "moving_atoms": "Cl5NW", "zero_point_energy_less_the_reactants_eV": 0.04, "wavenumbers_per_cm": [569, 522, 504, 361, 303, 281, 265, 248, 244, 239, 224, 153, 152, 140, 129, 119, 103, 83, 61, 57, -55]}, "positions_Å": {"the saddle": "N66 9.10 8.28 10.29; Ti79 9.15 8.36 12.54; Ti80 10.77 10.76 12.37; Ti88 4.90 7.45 12.37; Ti89 6.64 9.97 12.45; Ti91 7.50 5.76 12.39; N92 11.24 8.66 12.25; N101 7.04 7.87 12.41; N102 8.67 10.40 12.23; N104 9.57 6.22 12.33; W105 7.29 8.08 14.54; Cl106 7.69 5.68 14.80; Cl107 10.15 9.76 14.60; Cl108 6.65 10.38 14.83; Cl109 4.95 7.46 14.81; Cl110 8.06 8.19 16.70", "the path's end": "N66 9.11 8.28 10.27; Ti79 9.20 8.30 12.39; Ti80 10.79 10.81 12.48; Ti88 4.91 7.44 12.42; Ti89 6.60 10.02 12.38; Ti91 7.45 5.73 12.42; N92 11.21 8.70 12.34; N101 7.05 7.88 12.39; N102 8.71 10.37 12.34; N104 9.54 6.19 12.32; W105 6.97 7.74 14.36; Cl106 7.40 5.46 14.89; Cl107 10.97 11.05 14.78; Cl108 6.58 10.07 14.87; Cl109 4.68 7.35 14.90; Cl110 9.27 8.15 14.87"}}], "rates": {"about": "Rates are by transition-state theory, from each named method's energies on r²SCAN+rVV10's structures, with a value for each temperature. The spread is the range of the methods' logarithms. rev-vdW-DF2 and optB88-vdW are close kin, so their agreement shows little. Gases are ideal, with their translation, rigid rotation, symmetry number and spin. Calculated vibrations are r²SCAN+rVV10's harmonic ones, of the whole molecule and of the surface's light atoms that it engages. A small imaginary one counts as real, and any under 50 cm⁻¹ is raised to that. Every site is taken to cover 0.2 nm², to match the calculated one, to ignore its neighbours and to trap each molecule that strikes it while it's empty. Desorption follows from that by detailed balance. “At once” marks a constant over kT/h, about 10¹³ s⁻¹, where this theory fails and no spread is given. A reaction's rate is how fast an unreacted site is converted for good, if that were its only reaction. A product can fall back until its by-product leaves, or until a further step uses it up, which is assumed to take a second. Only the time that a site spends unreacted is counted, so a rate can exceed that step's. The rate includes the wait for a molecule, so it can't exceed the collisions, and methods that all reach that limit may still differ on the barrier. Tunnelling, other conformers and a weakly bound molecule's free gliding are left out, so the spread isn't the whole error. These are single steps on an ideal face, and not rates of growth.", "celsius": [150, 250, 350, 450], "gas_pressure_Pa": 10, "log10_collisions_with_a_site_per_second": [4.1, 4.1, 4.0, 4.0], "the_whole_molecule": {"vibrations": "calculated", "entropy_of_adsorption_J_per_mol_K_at_250_C_and_1_bar": -221, "desorption": {"log10_prefactor_per_second_at_250_C": 19.4, "arrhenius_activation_energy_eV_at_250_C": {"r²SCAN+rVV10": 5.71, "rev-vdW-DF2": 5.06, "optB88-vdW": 5.22}, "log10_rate_constant_per_second": {"r²SCAN+rVV10": [-48.6, -35.5, -26.7, -20.4], "rev-vdW-DF2": [-40.9, -29.3, -21.5, -15.9], "optB88-vdW": [-42.7, -30.8, -22.8, -17.0], "spread": [7.7, 6.2, 5.2, 4.5]}}, "log10_share_of_sites_taken_if_it_did_not_react": {"r²SCAN+rVV10": [0.0, 0.0, 0.0, 0.0], "rev-vdW-DF2": [0.0, 0.0, 0.0, 0.0], "optB88-vdW": [0.0, 0.0, 0.0, 0.0], "spread": [0.0, 0.0, 0.0, 0.0]}}, "reactions": [{"equation": "WCl₅ → WCl₄* + Cl*", "note": "By r²SCAN+rVV10 at 150 °C its product mostly falls back, so its rate rests on the assumed further step, and would be higher if that is quicker.", "vibrations": "calculated", "over_its_transition_state_from_the_bound_molecule": {"log10_prefactor_per_second_at_250_C": 12.8, "arrhenius_activation_energy_eV_at_250_C": {"r²SCAN+rVV10": 0.93, "rev-vdW-DF2": 0.92, "optB88-vdW": 0.87}, "log10_rate_constant_per_second": {"r²SCAN+rVV10": [1.7, 3.8, 5.3, 6.3], "rev-vdW-DF2": [1.9, 4.0, 5.4, 6.4], "optB88-vdW": [2.5, 4.5, 5.8, 6.8], "spread": [0.8, 0.7, 0.5, 0.5]}}, "log10_reverse_rate_constant_per_second": {"r²SCAN+rVV10": [0.4, 2.7, 4.2, 5.4], "rev-vdW-DF2": [0.6, 2.9, 4.4, 5.5], "optB88-vdW": [0.9, 3.1, 4.6, 5.6], "spread": [0.5, 0.4, 0.4, 0.2]}, "log10_rate_of_first_reaching_its_product_per_site_per_second": {"r²SCAN+rVV10": [1.7, 3.6, 4.0, 4.0], "rev-vdW-DF2": [1.9, 3.7, 4.0, 4.0], "optB88-vdW": [2.5, 3.9, 4.0, 4.0], "spread": [0.8, 0.3, 0.0, 0.0]}, "log10_rate_per_site_per_second": {"r²SCAN+rVV10": [1.2, 1.2, 1.0, 1.0], "rev-vdW-DF2": [1.2, 1.1, 1.0, 0.9], "optB88-vdW": [1.6, 1.4, 1.2, 1.1], "spread": [0.4, 0.3, 0.2, 0.2]}}]}, "run_times": ["placing of the adsorbate's starts, by geometry alone: 4 s on 4 vCPUs (Intel Xeon).", "relaxations with a learned potential, and not DFT, 2 runs (110 atoms): 1 to 33 s each on one shared H100.", "anneals by molecular dynamics, and relaxations with a learned potential, and not DFT, 2 runs (110 atoms): 30 to 31 s each on one shared H100.", "search for poses with the learned potential PET-MAD-S 1.6.0 and D3 (110 atoms): 594 s on 16 vCPUs (AMD EPYC).", "r²SCAN+rVV10 relaxation, with the learned potential PET-MAD choosing the steps (104 atoms): 114 s on 16 vCPUs (AMD EPYC).", "r²SCAN+rVV10 single point, with a search for lower electronic states (104 atoms): 718 s on 16 vCPUs (AMD EPYC).", "r²SCAN+rVV10 relaxation of a molecule in the DFT code, with the learned potential PET-MAD choosing the steps (6 atoms): 146 s on 8 vCPUs (AMD EPYC).", "r²SCAN+rVV10 single point of a molecule in the DFT code, with a search for lower electronic states (6 atoms): 61 s on 8 vCPUs (AMD EPYC).", "r²SCAN+rVV10 relaxation, with the learned potential PET-MAD choosing the steps, 2 runs (110 atoms): 385 to 587 s each on 32 vCPUs (AMD EPYC).", "r²SCAN+rVV10 single point, with a search for lower electronic states, 4 runs (110 atoms): 227 to 679 s each on 32 vCPUs (AMD EPYC, Intel Xeon).", "search for the step's paths with the learned potential PET-MAD and D3(BJ) (110 atoms): 1,702 s on 32 vCPUs (AMD EPYC).", "r²SCAN+rVV10 search for saddles and their ends in the DFT code, with the learned potential PET-MAD choosing the steps (110 atoms): 3,958 s on 32 vCPUs (AMD EPYC).", "rev-vdW-DF2 single point of a molecule in the DFT code, with a search for lower electronic states (6 atoms): 58 s on 8 vCPUs (AMD EPYC).", "optB88-vdW single point of a molecule in the DFT code, with a search for lower electronic states (6 atoms): 58 s on 8 vCPUs (AMD EPYC).", "RPBE single point of a molecule in the DFT code, with a search for lower electronic states (6 atoms): 73 s on 8 vCPUs (Intel Xeon).", "rev-vdW-DF2 single point, with a search for lower electronic states (104 atoms): 510 s on 16 vCPUs (AMD EPYC).", "optB88-vdW single point, with a search for lower electronic states (104 atoms): 279 s on 16 vCPUs (AMD EPYC).", "RPBE single point, with a search for lower electronic states (104 atoms): 505 s on 16 vCPUs (AMD EPYC).", "rev-vdW-DF2 single points on 3 structures in the DFT code, with a search for lower electronic states (110 atoms): 1,879 s on 32 vCPUs (Intel Xeon).", "optB88-vdW single points on 3 structures in the DFT code, with a search for lower electronic states (110 atoms): 893 s on 32 vCPUs (AMD EPYC).", "RPBE single points on 3 structures in the DFT code, with a search for lower electronic states (110 atoms): 2,339 s on 32 vCPUs (Intel Xeon).", "r²SCAN+rVV10 force constants by finite differences in the DFT code, 6 runs (110 atoms): 922 to 4,631 s each on 32 vCPUs (AMD EPYC, Intel Xeon).", "r²SCAN+rVV10 force constants by finite differences in the DFT code, 2 runs (104 atoms): 288 to 295 s each on 16 vCPUs (AMD EPYC).", "r²SCAN+rVV10 force constants by finite differences in the DFT code (6 atoms): 308 s on 8 vCPUs (AMD EPYC).", "rev-vdW-DF2 single point, with a search for lower electronic states (110 atoms): 237 s on 32 vCPUs (Intel Xeon).", "optB88-vdW single point, with a search for lower electronic states (110 atoms): 148 s on 32 vCPUs (AMD EPYC).", "RPBE single point, with a search for lower electronic states (110 atoms): 552 s on 32 vCPUs (Intel Xeon)."]}